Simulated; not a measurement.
{"formula": "CaAl4O7", "space_group": "C2/c", "property": "Seebeck coefficient against doping and temperature", "of": {"carriers": "holes"}, "method": {"name": "Boltzmann equation at a constant relaxation time, on r²SCAN's bands with spin–orbit coupling", "program": "The DFT code and BoltzTraP2 26.3.1", "known_error": "In our only tests with gaps over 1 eV in r²SCAN, on three oxides and TiCoSb, whose gaps reach 2.2 eV, it fell short of all 14 measured coefficients, typically by a third."}, "notes": ["BoltzTraP2 interpolated the bands from 97 k-points that symmetry leaves distinct, and misses further points near the edges by about 2 meV.", "Each mass is that of one parabolic band with as many holes and the same conductivity or Seebeck coefficient.", "The values without an axis are for grains of all orientations side by side. In so low a symmetry the axes are the conductivity's principal ones, which are found anew at each doping and temperature.", "While one sign of carrier conducts, the coefficient depends on how the relaxation time changes with energy, and not on its length. The second set of values has scattering in proportion to the density of states, which in doped crystals missed measurements by more, nearly always falling short, and sometimes had the wrong sign.", "Doping only moves the Fermi level in the static crystal's bands, which is crude at 10²¹ per cm³. Phonon drag and polarons are left out, and whether the crystal can be so doped or so heated isn't calculated.", "The remaining notes are on the crystal's structure and ground state.", "A crystal with this formula and space group has been made, but this one began from another, predicted structure, and needn't have the same arrangement of atoms.", "The gap in r²SCAN is typically 20 to 30% too narrow, by our tests."], "caution": "Some of these results are doubtful; see the notes after them.", "values": {"net_doping_per_cm3": [1e+18, 1e+19, 1e+20, 1e+21], "seebeck_coefficient_microvolt_per_K": {"300 K": [754, 556, 359, 171], "600 K": [811, 613, 414, 215], "900 K": [843, 645, 446, 247]}, "seebeck_coefficient_with_scattering_by_density_of_states_microvolt_per_K": {"300 K": [650, 452, 260, 104], "600 K": [765, 567, 369, 179], "900 K": [816, 618, 420, 224]}, "seebeck_coefficient_by_axis_microvolt_per_K": {"best conducting": {"300 K": [736, 538, 340, 150], "600 K": [816, 618, 419, 219], "900 K": [841, 642, 444, 244]}, "second": {"300 K": [766, 568, 371, 183], "600 K": [798, 599, 401, 204], "900 K": [839, 641, 442, 246]}, "third": {"300 K": [771, 573, 376, 186], "600 K": [824, 625, 426, 226], "900 K": [852, 654, 455, 254]}}, "conductivity_over_relaxation_time_1e18_per_ohm_m_s": {"300 K": [0.0047, 0.047, 0.46, 4.0], "600 K": [0.0027, 0.027, 0.27, 2.5], "900 K": [0.0018, 0.018, 0.18, 1.7]}, "conductivity_over_relaxation_time_by_axis_1e18_per_ohm_m_s": {"best conducting": {"300 K": [0.006, 0.059, 0.58, 4.7], "600 K": [0.0032, 0.032, 0.31, 2.9], "900 K": [0.0022, 0.022, 0.21, 2.0]}, "second": {"300 K": [0.0051, 0.051, 0.5, 4.5], "600 K": [0.003, 0.03, 0.29, 2.6], "900 K": [0.0019, 0.019, 0.19, 1.8]}, "third": {"300 K": [0.0031, 0.031, 0.3, 2.8], "600 K": [0.002, 0.02, 0.2, 1.8], "900 K": [0.0014, 0.014, 0.14, 1.3]}}, "fermi_level_below_the_valence_band_top_eV": {"300 K": [-0.16, -0.1, -0.04, 0.03], "600 K": [-0.39, -0.27, -0.15, -0.03], "900 K": [-0.64, -0.46, -0.28, -0.1]}, "conductivity_mass_in_electron_masses": {"300 K": [6.0, 6.0, 6.1, 7.0], "600 K": [10, 10, 10, 11], "900 K": [15, 15, 15, 16]}, "seebeck_mass_in_electron_masses": {"300 K": [7.5, 7.5, 7.6, 7.4], "600 K": [5.8, 5.8, 5.8, 5.5], "900 K": [5.0, 5.0, 5.0, 4.8]}, "highest_power_factor_over_relaxation_time_1e10_W_per_m_K2_s": {"300 K": 12, "600 K": 11, "900 K": 10}, "doping_at_that_power_factor_per_cm3": {"300 K": 9e+20, "600 K": 1e+21, "900 K": 1e+21}, "seebeck_coefficient_at_that_power_factor_microvolt_per_K": {"300 K": 183, "600 K": 215, "900 K": 247}, "gap_of_these_bands_eV": 5.1}, "structure": {"cell": {"a": 12.647, "b": 9.104, "c": 5.207, "beta": 98.29}, "sites": [["Ca", "4e", 0, 0.1456, 0.25], ["Al", "8f", 0.1099, 0.4414, 0.5077], ["Al", "8f", 0.1704, 0.0938, 0.7213], ["O", "4e", 0, 0.4954, 0.25], ["O", "8f", 0.1147, 0.041, -0.0057], ["O", "8f", 0.1167, 0.2557, 0.5839], ["O", "8f", 0.1908, 0.4416, 0.2343]], "relaxed_in": "r²SCAN", "starting_structure": "a calculated one from the Open Quantum Materials Database"}, "ground_state": {"method": "r²SCAN", "program": "dft", "energy_above_hull_meV_per_atom": 52, "magnetic_order": "none"}, "notes_on_the_results": {"notes": ["The holes are so heavy that they may hop rather than move in bands, which the calculation assumes.", "The bands have a gap of 5.10 eV, against a gap of 5.10 eV without spin–orbit coupling.", "Within 0.3 eV of their top, the valence bands have maxima at the zone-boundary point k = (1, 0, 0) (one valley), at a point near k = (0.12, 0, 0.31) (2 valleys, 0.02 eV lower), at a point near k = (0, 0.42, 0.5) (2 valleys, 0.05 eV lower), at Γ (one valley, 0.14 eV lower) and further off at other points. Here k is in the reciprocal axes of the conventional cell. Valleys with a barrier of under 15 meV between them count as one.", "The highest power factor is sought among the dopings of 10¹⁷ to 10²¹ per cm³ that give the coefficient the carriers' own sign, and leave the Fermi level within 0.5 eV of the gap. At 600 and 900 K it is still rising at one of those limits.", "The remaining notes are on the crystal's structure and ground state.", "Another structure of this formula, a measured one (COD 3500014) in space group C2/c too but with its atoms arranged differently, lies 49 meV per atom below the crystal."]}, "run_times": {"this_property": ["r²SCAN+SOC single point with band energies, 3 runs (24 atoms, 30 k-points): from 18 s (bands at 12 k-points) to 38 s (bands at 81 k-points) on 16 vCPUs (AMD EPYC), summing to 80 s.", "BoltzTraP2, band interpolation and Boltzmann transport (24 atoms, 16 bands, 97 irreducible k-points): 6 s on 4 vCPUs (Intel Xeon).", "BoltzTraP2, band interpolation and search for valleys (24 atoms, 16 bands, 97 irreducible k-points): 3 s on 4 vCPUs (Intel Xeon).", "Together these used 22 vCPU-minutes."]}}